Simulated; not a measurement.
{"formula": "MnFeS2", "space_group": "P-4m2", "property": "phonon spectrum", "method": {"name": "harmonic phonons by finite displacements in r²SCAN+rVV10", "program": "The DFT code for the forces and phonopy 4.13 for the interpolation, with our own scripts for the force constants and sums", "known_error": "In our tests of r²SCAN on magnetic insulators, mostly with a U, the highest optical frequency at Γ, without any longitudinal shift, was typically 1% from the measured one and at worst 35% (17 crystals), and the entropy, which lacks the spins' part, up to 22% too low (4)."}, "notes": ["The force constants are from frozen waves at 6 distinct wavevectors, on a superlattice that is at least 7 Å across.", "The band gap in r²SCAN+rVV10 is too small for Born charges, so the LO–TO splitting is left out near Γ, and the top of each band of modes may be too low. So may the highest frequency, and any gap between the bands may be too wide or not be real.", "The sums over the modes are given whether or not the crystal survives to each temperature, and leave out anharmonicity, thermal expansion and the spins' part.", "The forces are those of its calculated ferrimagnetic order at 0 K.", "An instability between the calculated wavevectors could be missed, as could a weak one to a uniform strain.", "The Debye temperature is that of a Debye spectrum with the same mean frequency, and can lie far from the usual one, which rests on the sound waves.", "The dispersion's lines are in the reciprocal axes of the conventional cell, and run from Γ up to the wave that doubles the primitive cell. A point with * is interpolated, which is least sure for the lowest branches, and can make a real mode imaginary. On a superlattice under 10 Å across, a low mode with * can be off by half or more, as one was in our test of HfVGe. Without the LO–TO splitting, its longitudinal modes may be too low at ζ = 0, and any interpolated point is less sure.", "The remaining notes are on the crystal's structure and ground state.", "r²SCAN's large moments can open a gap in a chalcogenide or pnictide of Fe, Co or Ni that is really a metal, as FeSe is, though a real gap may also be over twice as wide.", "r²SCAN+rVV10 can choose the wrong magnetic order, or give one to a crystal that really has none."], "caution": "Some of these results are doubtful; see the notes after them.", "structure": {"cell": {"a": 3.99, "c": 4.768}, "sites": [["Mn", "1a", 0, 0, 0], ["Fe", "1b", 0.5, 0.5, 0], ["S", "2g", 0, 0.5, 0.2588]], "relaxed_in": "r²SCAN+rVV10", "starting_structure": "a calculated one from the Alexandria database"}, "values": {"has_imaginary_modes": false, "highest_frequency_cm-1": 346, "optical_frequencies_at_gamma_cm-1": [152, 168, 168, 276, 276, 297, 322, 322, 328], "frequencies_at_zone_boundary_cm-1": {"Z": [49, 49, 58, 158, 164, 164, 275, 275, 283, 322, 322, 346], "M": [57, 70, 175, 175, 183, 183, 249, 269, 290, 300, 328, 328], "R": [63, 65, 125, 126, 195, 198, 269, 272, 298, 311, 320, 323], "X": [79, 80, 126, 127, 196, 199, 265, 269, 282, 318, 324, 324], "A": [82, 84, 176, 176, 183, 183, 254, 263, 272, 311, 324, 324]}, "dispersion_cm-1": {"(ζ, 0, 0)": {"ζ = 0": [0, 0, 0, 152, 168, 168, 276, 276, 297, 322, 322, 328], "ζ = 1/8*": [22, 37, 47, 152, 166, 175, 275, 276, 295, 321, 323, 326], "ζ = 1/4*": [44, 71, 79, 158, 160, 190, 272, 273, 290, 320, 323, 326], "ζ = 3/8*": [64, 87, 101, 146, 180, 201, 267, 270, 285, 319, 322, 326], "ζ = 1/2": [79, 80, 126, 127, 196, 199, 265, 269, 282, 318, 324, 324]}, "(ζ, ζ, 0)": {"ζ = 0": [0, 0, 0, 152, 168, 168, 276, 276, 297, 322, 322, 328], "ζ = 1/8*": [30, 36, 76, 152, 172, 173, 274, 275, 293, 321, 324, 325], "ζ = 1/4*": [51, 60, 138, 157, 180, 180, 268, 269, 287, 315, 323, 328], "ζ = 3/8*": [58, 68, 170, 171, 180, 182, 257, 268, 287, 305, 326, 329], "ζ = 1/2": [57, 70, 175, 175, 183, 183, 249, 269, 290, 300, 328, 328]}, "(0, 0, ζ)": {"ζ = 0": [0, 0, 0, 152, 168, 168, 276, 276, 297, 322, 322, 328], "ζ = 1/8*": [18, 18, 22, 153, 168, 168, 276, 276, 294, 322, 322, 331], "ζ = 1/4*": [34, 34, 41, 155, 166, 166, 276, 276, 289, 322, 322, 338], "ζ = 3/8*": [46, 46, 53, 157, 165, 165, 275, 275, 284, 322, 322, 344], "ζ = 1/2": [49, 49, 58, 158, 164, 164, 275, 275, 283, 322, 322, 346]}}, "density_of_states": {"bin_width_cm-1": 20, "percent_of_modes": [0, 1, 6, 9, 3, 2, 2, 6, 11, 9, 1, 0, 1, 16, 8, 8, 17, 0]}, "mean_frequency_cm-1": 213, "mean_frequency_by_element_cm-1": {"Mn": 185, "Fe": 170, "S": 249}, "debye_temperature_of_the_mean_frequency_K": 409, "widest_gap_cm-1": 46, "branch_groups": [{"branches": 6, "range_cm-1": [0, 203], "kinetic_energy_percent": {"Fe": 38, "Mn": 35, "S": 26}}, {"branches": 6, "range_cm-1": [249, 346], "kinetic_energy_percent": {"S": 74, "Mn": 15, "Fe": 12}}], "zero_point_energy_meV_per_atom": 39.6, "vibrational_free_energy_meV_per_atom": {"50 K": 39, "100 K": 36, "200 K": 20, "298 K": -5, "600 K": -125, "1000 K": -342}, "vibrational_entropy_J_per_K_mol_atoms": {"50 K": 3.1, "100 K": 9.1, "200 K": 20.6, "298 K": 29.2, "600 K": 45.7, "1000 K": 58.2}, "isochoric_heat_capacity_J_per_K_mol_atoms": {"50 K": 5.3, "100 K": 12.6, "200 K": 20.1, "298 K": 22.5, "600 K": 24.3, "1000 K": 24.7}, "isochoric_specific_heat_at_298_K_J_per_g_K": 0.515, "mean_on_site_force_constant_N_per_m": {"Mn": 142, "Fe": 116, "S": 131}, "rms_displacement_along_one_axis_at_298_K_Å": {"Mn": 0.119, "Fe": 0.119, "S": 0.115}, "rms_displacement_along_one_axis_at_0_K_Å": {"Mn": 0.05, "Fe": 0.05, "S": 0.054}, "rms_displacement_by_axis_at_298_K_Å": {"Mn": {"c": 0.161, "perpendicular to c": 0.09}, "Fe": {"c": 0.16, "perpendicular to c": 0.091}, "S": {"c": 0.13, "perpendicular to c": 0.107}}}, "ground_state": {"method": "r²SCAN+rVV10", "program": "dft", "energy_above_hull_meV_per_atom": 111, "magnetic_order": "ferrimagnetic"}, "notes_on_the_results": {"notes": ["With so small a gap the electrons are smeared by 0.15 eV, as a metal's are, which can put some of them across it.", "The zone's boundary is listed only where a wave doubles the cell. The softest mode there has 34% of its kinetic energy on Fe, 33% on S and 33% on Mn, and moves the atoms mostly perpendicular to c.", "The displacements are rough, since they rest on long waves that slide layers, chains or molecules past one another.", "The remaining notes are on the crystal's structure and ground state.", "The crystal's relaxation moved far from the starting structure.", "Another structure of this formula, one from Alexandria in space group P4/mmm, lies 26 meV per atom below the crystal."]}, "run_times": {"this_property": ["r²SCAN+rVV10 single point (4 atoms, 2,000 k-points, spin-polarised): 38 s on 4 vCPUs (AMD EPYC).", "r²SCAN+rVV10 single point, 23 runs (spin-polarised): from 39 s (4 atoms, 2,000 k-points) to 2.3 min (8 atoms, 1,000 k-points) on 16 vCPUs (AMD EPYC), summing to 29 min.", "phonopy, phonon spectrum and thermal properties from given force constants (4 atoms): 2 s on 4 vCPUs (AMD EPYC).", "phonopy, phonon density of states from given force constants (4 atoms): 1 s on 4 vCPUs (AMD EPYC).", "phonopy, phonon dispersion from given force constants (4 atoms): 1 s on 4 vCPUs (AMD EPYC).", "Together these used 7.8 vCPU-hours."]}}